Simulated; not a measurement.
{"formula": "BaGaSbF", "space_group": "P4/nmm", "property": "orbital make-up of the electronic states", "method": {"name": "r²SCAN+rVV10, with Löwdin's projections of the states", "program": "our DFT code", "known_error": "In our tests on 61 crystals, our DFT code and VASP agreed within 0.05 eV on a centre and 1 point on a share nine times in ten, but another choice of orbitals often changes a share by 10 to 60% of itself, and typically moves a centre by 0.1 eV, or by 0.3 for an early metal's d and 0.7 for a metal's p."}, "notes": ["Our DFT code projects the states on free atoms' orbitals, made orthogonal by Löwdin's method, and our own script averages over energy, so counts and shares are approximate.", "A shell's centre is the mean energy of the middle 80% of its filled states, over all its element's atoms, and its marks are the means around their 10% and 90% points. Its count includes its share of the bonds, so a formally empty shell has one too.", "Energies are from the Fermi level, and states are counted down to −12 eV, or −17 for Ba 5p, Ga 4s and Sb 5s. A shell may have gaps between its marks, so its centre is a mean and needn't be a level. Weight in a distant band can pull a mark far out, and the centre too.", "Densities of states are of both spins, and are converged to about 5%, except beside narrow peaks and in dips. Those at the Fermi level are averaged over about 0.1 eV, so beside a steep edge they take in its tail.", "The rest of the states lies in shells that aren't named, such as most elements' outer s, or in no orbital, as between the atoms. Most metals' empty p shells aren't projected on, so their neighbours' counts and shares take in part of that weight.", "The empty d shell of Ba is projected on for the shares, and not for the counts.", "The d shell of Ba is wide enough to take in part of the neighbours' states, so its weight at the Fermi level can be too high.", "These states are calculated without spin–orbit coupling, which would split Ba 5p and Sb 5p."], "caution": "Some of these results are doubtful; see the notes after them.", "values": {"filled_shells": {"Ba 5p": {"electrons_per_atom": 6.0, "centre_eV": -14.49, "lower_mark_eV": -14.7, "upper_mark_eV": -13.9}, "Ga 4s": {"electrons_per_atom": 1.4, "centre_eV": -6.14, "lower_mark_eV": -11.2, "upper_mark_eV": -1.1}, "Ga 4p": {"electrons_per_atom": 1.9, "centre_eV": -4.56, "lower_mark_eV": -10.6, "upper_mark_eV": -1.1}, "Sb 5s": {"electrons_per_atom": 1.6, "centre_eV": -9.79, "lower_mark_eV": -11.6, "upper_mark_eV": -5.1}, "Sb 5p": {"electrons_per_atom": 3.7, "centre_eV": -3.38, "lower_mark_eV": -6.8, "upper_mark_eV": -1.7}, "F 2p": {"electrons_per_atom": 5.7, "centre_eV": -6.64, "lower_mark_eV": -6.9, "upper_mark_eV": -6.3}}, "states_at_the_fermi_level_per_eV_per_atom": 0.17, "mean_states_per_eV_per_atom_in_ranges_from_the_fermi_level": {"−1.5 to 0 eV": 0.15, "−0.3 to 0 eV": 0.15, "0 to 0.3 eV": 0.19, "0 to 1.5 eV": 0.25}, "shares_at_the_fermi_level_percent": {"Ga 4p": 37, "Ga 4s": 19, "Ba 5d": 18, "Sb 5p": 15, "Sb 5s": 5, "F 2p": 1, "the rest": 6}, "states_at_the_fermi_level_per_eV_per_atom_of_its_element": {"Ba 5d": 0.12, "Ga 4s": 0.12, "Ga 4p": 0.24, "Sb 5s": 0.035, "Sb 5p": 0.1, "F 2p": 0.006}}, "structure": {"origin_choice": 2, "cell": {"a": 4.839, "c": 8.3}, "sites": [["Ba", "2c", 0.25, 0.25, 0.3567], ["Ga", "2a", 0.75, 0.25, 0], ["Sb", "2c", 0.25, 0.25, 0.8366], ["F", "2b", 0.75, 0.25, 0.5]], "relaxed_in": "r²SCAN+rVV10", "starting_structure": "a calculated one from the Alexandria database"}, "ground_state": {"method": "r²SCAN+rVV10", "program": "our DFT code", "energy_above_hull_meV_per_atom": 59, "magnetic_order": "none"}, "notes_on_the_results": {"notes": ["What a shell has below the lowest energy that is counted, as in the 2s bands of N, O and F, is left out, so its count can be short. That limit may run through a band here, so the marks and centres of Ga 4p may depend on it.", "Within 1.5 eV of the Fermi level the density of states, per eV and atom and averaged over about 0.1 eV, is highest (0.67) at the upper end of that range. Within 1.5 eV of the Fermi level it is lowest (0.10) at −0.80 eV."]}, "run_times": {"this_property": ["Our DFT code, r²SCAN+rVV10 single point with density of states, 2 runs (8 atoms, 320 k-points, 1,568-point k-mesh for the density of states): 17 to 18 s each on 16 vCPUs (AMD EPYC).", "Of these, the runs added for the analysis of the shells (methods run: r²SCAN+rVV10) used 4.8 vCPU-minutes.", "Of these, the runs added for the analysis of the Fermi level (methods run: r²SCAN+rVV10) used 4.5 vCPU-minutes.", "A calculation may also rest on runs that weren't added for it."]}}